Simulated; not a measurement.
{"formula": "Bi4TaO8Cl", "space_group": "P4/mmm", "property": "spin–orbit splittings at the band edges", "method": {"name": "r²SCAN with spin–orbit coupling", "program": "dft", "known_error": "In our tests on 11 semiconductors with no atom heavier than tellurium, r²SCAN's split-off energies were typically 5% under the measured ones (in Carrier and Wei, arXiv:cond-mat/0403409), while its gaps are usually too narrow, and its spin splittings have had only one test against measurement (Sakano et al., arXiv:1205.3005)."}, "notes": ["The bands, and so the gap, were made self-consistent with spin–orbit coupling, with no atom moved.", "The crystal has an inversion, which with time reversal keeps every level twofold, so no band's spins are split.", "The remaining notes are on the crystal's structure and ground state.", "A real form can lie above another if it is made at high pressure or temperature. DFT can also misrank two forms, as r²SCAN puts rutile above anatase, and hcp Co above bcc.", "The gap in r²SCAN is typically 20 to 30% too narrow, by our tests.", "With spin–orbit coupling a gap in r²SCAN is usually too narrow, so it needn't be nearer the real one than the gap without."], "structure": {"cell": {"a": 3.876, "c": 14.092}, "sites": [["Bi", "2g", 0, 0, 0.3587], ["Bi", "2h", 0.5, 0.5, 0.1819], ["Ta", "1a", 0, 0, 0], ["O", "2f", 0, 0.5, 0], ["O", "2g", 0, 0, 0.1417], ["O", "4i", 0, 0.5, 0.2827], ["Cl", "1d", 0.5, 0.5, 0.5]], "relaxed_in": "r²SCAN", "starting_structure": "a calculated one from the Materials Project"}, "values": {"r²SCAN_gap_without_the_coupling_eV": 1.82, "r²SCAN_gap_with_the_coupling_eV": 1.56, "valence_top_at": "M", "conduction_bottom_at": "Γ", "valence_spin_splitting_meV": 0, "valence_spin_splitting_coefficient_α_eV_Å": 0, "conduction_spin_splitting_meV": 0, "conduction_spin_splitting_coefficient_α_eV_Å": 0}, "ground_state": {"method": "r²SCAN", "program": "dft", "energy_above_hull_meV_per_atom": 68, "magnetic_order": "none"}, "notes_on_the_results": {"notes": ["Without the coupling, neither edge is a threefold level that lies clear of the other bands, so no split-off energy is given.", "The remaining notes are on the crystal's structure and ground state.", "The crystal lies 68 meV per atom above another structure of this formula, one from the Materials Project in space group Pbcn."]}, "run_times": {"this_property": ["r²SCAN+SOC single point with band energies (14 atoms, 50 k-points, with a search for the band edges over many further k-points): 12 s on 16 vCPUs (AMD EPYC)."]}}